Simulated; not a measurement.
{"formula": "PbAlO(BO3)", "space_group": "Pnma", "property": "relaxed structure and ground state", "method": {"name": "PBEsol", "program": "dft", "in_general": "The crystal is relaxed with density functional theory in a plane-wave PAW code, using PBEsol, a GGA functional, with spin. DFT starts from a learned potential's guess (PET-MAD or PET-OMat) where that lies near the starting structure, and from the starting structure too where the guess goes far. A few collinear magnetic orders are tried wherever a moment survives, and the relaxation keeps the starting symmetry unless such an order lowers it. All this is at 0 K, for perfectly ordered crystals, without zero-point energy, spin–orbit coupling, a Hubbard U or long-range dispersion forces.", "caveats": ["Spin–orbit coupling, which is left out, may narrow this gap. In our tests on 186 insulators with lead, pooled over methods from PBE and r²SCAN to hybrids and G₀W₀, it took 0.3 eV off the gap in the median, and up to 1.4."]}, "values": {"volume_Å3_per_atom": 11.55, "density_g_per_cm3": 6.35, "formation_energy_eV_per_atom": -2.368, "band_gap_eV": 2.87, "least_direct_gap_eV": 3.01, "magnetic_order": "none"}, "structure": {"cell": {"a": 6.96, "b": 5.757, "c": 8.069}, "sites": [["Pb", "4c", 0.0634, 0.25, 0.362], ["Al", "4a", 0, 0, 0], ["B", "4c", 0.272, 0.25, 0.7581], ["O", "4c", 0.1663, 0.25, 0.9029], ["O", "4c", 0.3994, 0.25, 0.3891], ["O", "8d", 0.1728, 0.5432, 0.1848]], "relaxed_in": "PBEsol", "starting_structure": "a measured one from the Crystallography Open Database", "before_relaxation": {"space_group": "Pnma", "cell": {"a": 6.921, "b": 5.713, "c": 8.021}, "sites": [["Pb", "4c", 0.0623, 0.25, 0.3619], ["Al", "4a", 0, 0, 0], ["B", "4c", 0.2701, 0.25, 0.7585], ["O", "4c", 0.1669, 0.25, 0.9039], ["O", "4c", 0.4002, 0.25, 0.3885], ["O", "8d", 0.1722, 0.5436, 0.1844]]}}, "measured": ["Measured at an unlisted temperature: a = 6.921 Å, b = 5.713 Å and c = 8.021 Å (Park et al., Solid State Sciences 5, 565, 2003; COD 1533961). The relaxed volume is 1.9% larger. In the measured cell, the relaxed fractional coordinates put every atom within 0.02 Å of its measured place."], "notes_on_the_results": {"notes": ["Relaxed PbAlO(BO₃): space group Pnma, 28 atoms in the primitive cell, 11.55 Å³ per atom, 6.35 g/cm³", "Neighbours: Pb has 4 O (1 at 2.33, 2 at 2.34 and 1 at 2.35 Å) [PbO₄, all to one side, with angles of 68, 75, 92 and 125°]. Al has 6 O (2 at 1.83, 2 at 1.93 and 2 at 2.01 Å) [AlO₆ octahedron, angles 81 to 99°]. B has 3 O at 1.38 Å. O1 has 1 B at 1.38 Å and 2 Al at 2.01 Å. O2 has 2 Al at 1.83 Å (103° apart) and 2 Pb at 2.33 and 2.35 Å. O3 has 1 B at 1.38 Å, 1 Al at 1.93 Å (B–O–Al 128°) and 1 Pb at 2.34 Å. The shortest Al–Al distance is 2.88 Å, Pb–Al 3.29 Å and Pb–Pb 3.75 Å.", "Formation energy: −2.368 eV per atom, from fcc Pb (space group Fm-3m), fcc Al (space group Fm-3m), α-rhombohedral B (space group R-3m) and O₂ molecules.", "Magnetism: no moments survive from a start with parallel spins.", "Band gap (PBEsol): 2.87 eV, indirect, from Γ to a point near k = (0.04, 0.23, 0.29). The least direct gap is 3.01 eV, at a point near k = (0, 0.14, 0). Spin–orbit coupling, which is left out, may narrow this gap. In our tests on 186 insulators with lead, pooled over methods from PBE and r²SCAN to hybrids and G₀W₀, it took 0.3 eV off the gap in the median, and up to 1.4. Here k is in the reciprocal axes of the conventional cell."]}, "run_times": {"this_calculation": ["PBEsol single point, 2 runs (28 atoms): 18 s (120 k-points) and 28 s (36 k-points, spin-polarised) on 4 vCPUs (AMD EPYC).", "PBEsol relaxation (28 atoms, 36 k-points, 6 steps): 29 s on 4 vCPUs (AMD EPYC).", "PBEsol single point with band energies (28 atoms, 36 k-points, bands at 56 k-points): 9 s on 16 vCPUs (AMD EPYC).", "PBEsol single point with band energies, 3 runs (28 atoms, 36 k-points): from 11 s to 17 s (both of those: bands at 7 k-points) on 4 vCPUs (AMD EPYC), summing to 44 s.", "Together these used 10 vCPU-minutes."]}}